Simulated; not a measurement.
{"formula": "BaPd2Al", "space_group": "P6_3/mmc", "property": "optical response and colour of a metal", "method": {"name": "r²SCAN", "program": "dft", "known_error": "In our tests on 21 metals, its reflectance near 633 nm missed the measured one by 4 percentage points in the median, but by 19 to 28 in copper, TiN and AuAl₂, and in an earlier test by 38 in VN."}, "notes": ["The spectrum is that of independent particles, without local fields or spin–orbit coupling. The free electrons' damping isn't calculated, but taken as 0.1 eV. The transitions between bands are smeared by 0.1 eV, and their lifetimes, which would smooth peaks and dips, are left out.", "A reflectance is a flat surface's at normal incidence, and the colour is that of its mirror reflection in daylight. They and ε are means over polarisations. The film is free-standing and has that mean ε, and the sunlight is AM1.5G. The sphere is far smaller than the wavelength, and a value for a range is a mean over photon energy.", "The lowest plasmon is taken as the first energy at which ε₁ rises through zero with an ε₂ under 2, or under 5 if that zero is sharp. The strongest peak of energy loss can lie far higher."], "values": {"unscreened_plasma_energy_of_free_electrons_eV": 4.34, "least_unscreened_plasma_energy_over_polarisations_eV": 1.9, "polarisation_of_plasmon_and_onset": "across c", "lowest_plasmon_eV": 6.29, "interband_onset_eV": null, "reflectance_percent": {"450 nm": 44, "550 nm": 45, "633 nm": 54, "650 nm": 58}, "permittivity_at_633_nm": {"ε1": -3.2, "ε2": 7.0}, "interband_ε2": {"0.5 eV": 93, "0.75 eV": 35, "1 eV": 19, "1.25 eV": 12, "1.5 eV": 8.9, "2 eV": 6.9, "3 eV": 7.6, "5 eV": 3.6}, "plasmonic_quality_−ε1/ε2_at_633_nm": 0.47, "colour_CIELAB": {"L*": 74, "a*": 4, "b*": 4, "C*": 5}, "sunlight_absorbed_by_an_opaque_piece_percent": 39, "daylight_through_a_10_nm_film_percent": 47, "width_of_hyperbolic_range_eV": 0.0, "absorption_of_a_small_sphere_in_water_um2_per_um3": {"400 to 700 nm": 29, "700 to 1350 nm": 5.3}, "mean_interband_ε2_from_800_to_2500_nm": 27}, "structure": {"cell": {"a": 4.398, "c": 11.388}, "sites": [["Ba", "2c", "1/3", "2/3", 0.25], ["Pd", "4f", "1/3", "2/3", 0.5458], ["Al", "2a", 0, 0, 0]], "relaxed_in": "r²SCAN", "starting_structure": "a calculated one from the Alexandria database"}, "ground_state": {"method": "r²SCAN", "program": "dft", "energy_above_hull_meV_per_atom": 26, "magnetic_order": "none"}, "notes_on_the_results": {"notes": ["The free electrons' plasma energy is 4.34 eV (5.1 across c and 1.9 along c). The plasmon is given for light polarised across c, where the crystal conducts best. With the transitions between bands, the lowest plasmon lies at 6.29 eV, where that polarisation's ε₁ rises through zero and ε₂, with the free electrons' part, is 1.8. By axis, the lowest plasmons are: 6.29 eV across c and 5.74 eV (a zero at 0.30 eV is too damped) along c.", "Up to 8 eV, the mean ε₂ of the transitions between bands has local peaks of 8.4 at 2.6 eV and 3.3 at 6.9 eV. For light polarised across c, the ε₂ of the transitions between bands is already over 1 at 0.3 eV, the lowest energy that is looked at, so no onset is given. A clear window, in which it stays under 1 just above the plasmon, is looked for only where the plasmon lies under 5 eV.", "At 633 nm, by axis, ε is −6.2 + 5.9i across c and 2.6 + 9.2i along c. Depending on the polarisation, it reflects 63% across c and 36% along c, a contrast of 27 points.", "The absorption of a small sphere of it in water has no strong, clear peak between 0.5 and 5 eV, but rises to 114 μm² per μm³ by 5 eV. The sphere's plasmon needs ε₁ near −3.5 and a small ε₂.", "From 0.3 eV, the lowest energy that is looked at, to 4.48 eV, ε₁ is negative for one polarisation and positive for another, and that is the widest of several such stretches. But to count as hyperbolic it has to be larger in size than ε₂ in both, and no such range is 0.05 eV wide. Within that stretch it comes nearest at 0.45 eV, where ε is −156 + 179i across c and 17 + 28i along c.", "The remaining notes are on the crystal's structure and ground state.", "The crystal lies 26 meV per atom above another structure of this formula, one from OQMD in space group Pmmn."]}, "run_times": {"this_property": ["r²SCAN single point with independent-particle optics (8 atoms, 400 k-points, 135 bands, k·p interpolation between the k-points): 1.7 min on 4 vCPUs (Intel Xeon)."]}}